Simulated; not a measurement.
{"formula": "Mn2TeSe3", "space_group": "P-3m1", "property": "orbital make-up of the electronic states", "method": {"name": "r²SCAN+rVV10, with Löwdin's projections of the states", "program": "our DFT code", "known_error": "In our tests on 61 crystals, our DFT code and VASP agreed within 0.05 eV on a centre and 1 point on a share nine times in ten, but another choice of orbitals often changes a share by 10 to 60% of itself, and typically moves a centre by 0.1 eV, or by 0.3 for an early metal's d and 0.7 for a metal's p."}, "notes": ["Our DFT code projects the states on free atoms' orbitals, made orthogonal by Löwdin's method, and our own script averages over energy, so counts and shares are approximate.", "A shell's centre is the mean energy of the middle 80% of its filled states, over all its element's atoms, and its marks are the means around their 10% and 90% points. Its count includes its share of the bonds, so a formally empty shell has one too.", "Energies are from the Fermi level, and states are counted down to −12 eV, or −17 for Te 5s, Te 5p and Se 4p. A shell may have gaps between its marks, so its centre is a mean and needn't be a level. Weight in a distant band can pull a mark far out, and the centre too.", "Densities of states are of both spins, and are converged to about 5%, except beside narrow peaks and in dips. Those at the Fermi level are averaged over about 0.1 eV, so beside a steep edge they take in its tail.", "The rest of the states lies in shells that aren't named, such as most elements' outer s, or in no orbital, as between the atoms. Most metals' empty p shells aren't projected on, so their neighbours' counts and shares take in part of that weight.", "These states are calculated without spin–orbit coupling, which would split Se 4p and Te 5p.", "The remaining notes are on the crystal's structure and ground state.", "Without a U, r²SCAN+rVV10 can turn an insulating sulfide or selenide with moments into a metal, as r²SCAN did GaV₄S₈ in our tests, though most such metals had no gap in HSE06 either.", "r²SCAN+rVV10 can give a metal moments that are too large, or that the real one lacks, and can choose the wrong order.", "r²SCAN's large moments on Mn made several metals' volumes over 5% too large in our tests."], "caution": "The crystal's structure or ground state is in some doubt; see the notes after the results.", "structure": {"cell": {"a": 7.3, "c": 5.769}, "sites": [["Mn", "1a", 0, 0, 0], ["Mn", "3e", 0.5, 0, 0], ["Te", "2d", "1/3", "2/3", 0.2927], ["Se", "6i", 0.1688, 0.8312, 0.7673]], "relaxed_in": "r²SCAN+rVV10", "starting_structure": "a calculated one from the Alexandria database"}, "values": {"filled_shells": {"Mn 3d": {"electrons_per_atom": 5.4, "centre_eV": -3.5, "lower_mark_eV": -4.9, "upper_mark_eV": -1.9}, "Te 5s": {"electrons_per_atom": 1.9, "centre_eV": -11.31, "lower_mark_eV": -11.7, "upper_mark_eV": -7.7}, "Te 5p": {"electrons_per_atom": 4.3, "centre_eV": -2.82, "lower_mark_eV": -5.3, "upper_mark_eV": -0.7}, "Se 4p": {"electrons_per_atom": 4.5, "centre_eV": -3.25, "lower_mark_eV": -5.3, "upper_mark_eV": -1.1}}, "states_at_the_fermi_level_per_eV_per_atom": 0.35, "mean_states_per_eV_per_atom_in_ranges_from_the_fermi_level": {"−1.5 to 0 eV": 0.41, "−0.3 to 0 eV": 0.36, "0 to 0.3 eV": 0.29, "0 to 1.5 eV": 0.63}, "shares_at_the_fermi_level_percent": {"Se 4p": 50, "Te 5p": 24, "Mn 3d": 20, "Te 5s": 1, "the rest": 4}, "states_at_the_fermi_level_per_eV_per_atom_of_its_element": {"Mn 3d": 0.22, "Te 5s": 0.014, "Te 5p": 0.52, "Se 4p": 0.36}}, "ground_state": {"method": "r²SCAN+rVV10", "program": "our DFT code", "energy_above_hull_meV_per_atom": 44, "magnetic_order": "ferromagnetic"}, "notes_on_the_results": {"notes": ["Within 1.5 eV of the Fermi level the density of states, per eV and atom and averaged over about 0.1 eV, is highest (1.17) at +1.15 eV. Within 1.5 eV of the Fermi level it is lowest (0.27) at +0.20 eV.", "The remaining notes are on the crystal's structure and ground state.", "The crystal's relaxation moved far from the starting structure."]}, "run_times": {"this_property": ["Our DFT code, r²SCAN+rVV10 single point with density of states (12 atoms, 6×6×6 k-mesh, 1,452-point k-mesh for the density of states, spin-polarised): 85 s on 16 vCPUs (AMD EPYC)."]}}